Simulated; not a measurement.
{"formula": "Zn2Sn2As3N", "space_group": "C2", "property": "point defect", "of": {"defect": "Al on Sn's site"}, "method": {"name": "HSE06 supercell at one k-point, with the atoms held where r²SCAN left them after a search in PBEsol, and corrected for its size", "program": "VASP 6.6.1, with our DFT code for the band gap and the permittivities, and pydefect 0.10.1 for the correction", "known_error": "Only two deep acceptors' levels were checked, which were 0.06 and 0.13 eV deeper than measured; those tests had no host whose gap r²SCAN closes."}, "notes": ["Charges from +1 to −1 were calculated, in a supercell of 48 atoms whose images lie 10.5 Å apart. There, at one mean-value k-point, away from Γ, VASP relaxed eleven defect structures with PBEsol, and then, with r²SCAN, the best at each charge that the defect held. A relaxation stops, often at its first step in the second functional, once it is predicted to gain under 4 meV more in the first or 8 meV in the second, and that gain is counted. One that runs out of steps may have up to 50 meV left. The size correction (after Kumagai and Oba) uses a static permittivity of 16 to 21 by axis, from our DFT code's perturbation theory with r²SCAN. That functional gives this crystal next to no gap, so the permittivity is a rough one, from a coarse k-mesh that avoids the points of high symmetry.", "A shallow level's depth isn't the hybrid's own, since the model takes its mass and permittivity from the study in r²SCAN.", "The values leave out spin–orbit coupling."], "caution": "Some of these results are doubtful; see the notes after them.", "values": {"host_band_gap_eV": 0.28, "stable_charges": [0, -1], "transition_levels": [{"charges": "0/-1", "above_valence_band_eV": 0.01, "below_conduction_band_eV": 0.27, "kind": "shallow acceptor"}]}, "structure": {"cell": {"a": 12.356, "b": 5.621, "c": 5.576, "beta": 116.45}, "sites": [["Zn", "4c", 0.1066, 0, 0.8103], ["Sn", "4c", 0.1169, 0.4271, 0.3949], ["As", "2a", 0, 0.7284, 0], ["As", "4c", 0.2488, 0.7098, 0.7829], ["N", "2b", 0, 0.2142, 0.5]], "relaxed_in": "r²SCAN", "starting_structure": "a calculated one from the Open Quantum Materials Database"}, "ground_state": {"method": "r²SCAN", "program": "our DFT code", "energy_above_hull_meV_per_atom": 92, "magnetic_order": "none"}, "notes_on_the_results": {"notes": ["VASP then ran HSE06 on two of the defect's structures and on the perfect cell, with the atoms held. Those are the states that were stable in r²SCAN or might become so, and the hybrid hasn't tested any other charge. The valence-band top is the perfect cell's highest level, moved by r²SCAN's step from its k-point to the true top, and the gap of 0.3 eV is HSE06's by our DFT code.", "As the Fermi level rises through the gap, the defect's charge goes from 0 to −1. (0/−1) is shallow: no deeper state of its hole was found, and a hydrogen-like model with a calculated band mass of 0.35 free-electron masses binds it by roughly 0.015 eV. No positive state was found to be stable in the gap.", "Counting from the valence-band top, the study from r²SCAN's energies, in the same gap, has (0/−1) shallow, about 0.015 eV from the valence-band top by a hydrogen-like model.", "At a charge of −1, it has 1 N at 1.90 Å and 3 As at 2.45 to 2.52 Å, where Sn had 1 N at 2.15 Å and 3 As at 2.59 to 2.64 Å.", "In HSE06 some of the charge is in a band at a charge of 0, so that state is left out.", "These further numbers aren't settled. A state at a charge of 0 isn't counted, since some of the charge is in a band. If it is counted, then by HSE06's own states, at 0 and −1, (0/−1) lies 0.12 eV below the conduction-band bottom. The energy of so spread a hole depends on the cell. At its one k-point, the perfect crystal's highest filled level lies 0.10 eV below the valence-band top, and the hole gains up to 0.13 eV by exchange with itself.", "With so narrow a gap in r²SCAN the bands are far from parabolic, so the band mass is rough, and so is a shallow level's depth. Only the nearest neighbours are listed, so longer bonds may be left out.", "In r²SCAN the crystal's bands meet or nearly do, so its step to the valence-band top is rough.", "The remaining notes are on the crystal's structure and ground state.", "The ground state's bands, in r²SCAN, touch or overlap only slightly, and that functional can close a real gap."]}, "run_times": {"this_property": ["Our DFT code, r²SCAN single point (8 atoms, 48 k-points): 9 s on 4 vCPUs (Intel Xeon Platinum 8488C).", "Our DFT code, HSE06 single point with band energies, 3 runs (8 atoms, 5×5×5 k-mesh): from 2.7 min (bands at 2 k-points) to 3.3 min (bands at 5 k-points) on 16 vCPUs (AMD EPYC), summing to 9.0 min.", "Our DFT code, r²SCAN single point with band energies (8 atoms, 135 k-points, bands at 4 k-points): 19 s on 4 vCPUs (Intel Xeon Platinum 8488C).", "Our DFT code, r²SCAN DFPT permittivity and Born charges with their ground state (8 atoms, 48 k-points): 7.2 min on 4 vCPUs (AMD EPYC).", "Our DFT code, r²SCAN DFPT Γ-point phonons with their ground state (8 atoms, 48 k-points): 38 min on 4 vCPUs (Intel Xeon 6975P-C).", "pydefect, finite-size charge corrections, 12 runs: 2 to 3 s each on 4 vCPUs, summing to 28 s.", "Its runs, timed or not, include those on the perfect crystal, and the semilocal search for the defect's structures."]}}